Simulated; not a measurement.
{"formula": "Cs3CeY2Se6", "space_group": "C2/m", "property": "relaxed structure and formation energy", "method": {"name": "r²SCAN+rVV10", "program": "dft", "known_error": "On compounds with a large volume per atom in our tests, it missed measured formation enthalpies by 0.06 eV per atom and volumes by 1.7% on average. Its competing phases and elements may have used any of our builds. Put on one zero, their energies agreed within 0.13 meV per atom in nine of ten, but about one magnetic run in fifty ended in another state."}, "notes": ["A learned potential took the relaxation's first steps, and DFT finished it. No distortion of lower symmetry was looked for, except any that an order of spins or orbitals brings, so the crystal may be unstable against one.", "The hull is built from a list of measured and predicted phases of these elements, in the same method. Most of those were relaxed by a learned potential and then loosely by DFT, which in a few left the potential's cell as it was.", "In our tests the cohesive energies of 22 transition metals missed by 0.4 eV per atom on average, and a compound carries its elements' errors in proportion.", "A label such as Cs1 counts that element's sites, in the structure's order.", "The formation energy is relative to bcc Cs, fcc Ce, hcp Y (ferromagnetic in r²SCAN+rVV10, unlike the real metal; the moments lower that metal by about 40 meV per Y atom) and trigonal Se.", "Our list of phases has no other structure of this formula, so none was compared.", "r²SCAN leaves the 4f electron of trivalent Ce at the Fermi level, which can make an insulator a metal. A partly filled 4f shell has several states in r²SCAN, and a calculation can end in one that is up to 0.1 eV per atom above the lowest.", "Beside the open 4f shell of trivalent Ce, Eu or Yb, the gap in r²SCAN+rVV10 usually opens at the 4f levels, and was 4 to 8 times too narrow in our tests on five oxides.", "r²SCAN+rVV10 can choose the wrong magnetic order, or give one to a crystal that really has none.", "The moment on Ce is the spin alone, without the orbital moment, which opposes the spin and is usually larger."], "caution": "Some of these results are doubtful; see the notes after them.", "structure": {"cell": {"a": 7.412, "b": 12.838, "c": 8.675, "beta": 106.56}, "sites": [["Cs", "2a", 0, 0, 0], ["Cs", "4g", 0, 0.3354, 0], ["Ce", "2d", 0, 0.5, 0.5], ["Y", "4h", 0, 0.1669, 0.5], ["Se", "4i", 0.2199, 0, 0.6876], ["Se", "8j", 0.2343, 0.3287, 0.6887]], "relaxed_in": "r²SCAN+rVV10", "before_relaxation": {"source": "a calculated one from the Alexandria database", "space_group": "C2/m", "cell": {"a": 7.506, "b": 13, "c": 8.739, "beta": 106.64}, "sites": [["Cs", "2a", 0, 0, 0], ["Cs", "4g", 0, 0.3344, 0], ["Ce", "2d", 0, 0.5, 0.5], ["Y", "4h", 0, 0.1667, 0.5], ["Se", "4i", 0.2205, 0, 0.6864], ["Se", "8j", 0.2331, 0.3292, 0.6868]]}}, "values": {"formation_energy_eV_per_atom": -2.035, "energy_above_hull_meV_per_atom": 3, "cohesive_energy_eV_per_atom": 4.67, "band_gap_eV": 0.8, "gap_is_direct": true, "least_direct_gap_eV": 0.8, "density_g_per_cm3": 5.0, "volume_Å3_per_atom": 32.97, "magnetic_order": "ferromagnetic", "kind_of_order_is_decided_in_this_method": false, "net_moment_μB_per_formula_unit": 1.0, "dimensions_of_bonding": 3, "is_polar": false, "nearest_neighbours_Å": {"Y–Se": 2.9, "Ce–Se": 2.98, "Cs–Se": 3.54}, "neighbours": {"Cs1": "6 Se (2 at 3.54 and 4 at 3.60 Å)", "Cs2": "6 Se (2 at 3.55, 2 at 3.59 and 2 at 3.60 Å)", "Ce": "6 Se (2 at 2.98 and 4 at 2.99 Å) [CeSe₆ octahedron, angles 85 to 95°]", "Y": "6 Se at 2.90 Å [YSe₆ octahedron, angles 85 to 94°]", "Se1": "2 Y at 2.90 Å, 1 Ce at 2.98 Å and 3 Cs (1 at 3.54 and 2 at 3.59 Å)", "Se2": "2 Y at 2.90 Å, 1 Ce at 2.99 Å and 3 Cs (1 at 3.55 and 2 at 3.60 Å)"}, "lowest_mixture_of_other_formulas": [{"formula": "CsYSe2", "space_group": "R-3m", "share_of_atoms": 0.667, "formation_energy_eV_per_atom": -2.045, "structure_is_by_analogy": true}, {"formula": "CsCeSe2", "space_group": "R-3m", "share_of_atoms": 0.333, "formation_energy_eV_per_atom": -2.023, "structure_is_by_analogy": true}], "energy_above_that_mixture_meV_per_atom": 3}, "notes_on_the_results": {"notes": ["Through its 6 Se, Ce shares edges with 6 Y. Through its 6 Se, Y shares edges with 3 Ce and 3 Y. That count leaves out Cs.", "The magnetic order is undecided, since the lowest states are too close to rank with confidence. The spins lie 7.4 Å or more apart and hardly couple, so they would be paramagnetic at all but the lowest temperatures.", "The band gap is direct, at the zone-boundary point k = (0, 1, 0). Both edges of the gap belong to the majority spin. Here k is in the reciprocal axes of the conventional cell."]}, "run_times": {"relaxation_and_ground_state": ["The learned potential PET-MAD, first guess at the structure, which DFT may not use (12 atoms): 13 s on 4 vCPUs (Intel Xeon).", "r²SCAN+rVV10 single point (12 atoms, 3×3×3 k-mesh, spin-polarised): 9.4 min on 4 vCPUs (Intel Xeon).", "r²SCAN+rVV10 single point, 9 runs (spin-polarised): from 25 s (12 atoms, 48 k-points, light settings) to 7.2 min (24 atoms, 50 k-points) on 16 vCPUs (Intel Xeon), summing to 15 min.", "r²SCAN+rVV10 relaxation (12 atoms, 48 k-points, spin-polarised, 5 steps): 2.7 min on 16 vCPUs (Intel Xeon).", "r²SCAN+rVV10 single point (12 atoms, 48 k-points, light settings): 17 s on 4 vCPUs (Intel Xeon).", "r²SCAN+rVV10 single point, 2 runs (24 atoms, spin-polarised, light settings): 29 s (24 k-points) and 62 s (32 k-points) on 16 vCPUs (Intel Xeon).", "r²SCAN+rVV10 single point with band energies, 2 runs (12 atoms, 100 k-points, spin-polarised): 2.0 min (bands at 18 k-points) and 2.4 min (bands at 112 k-points) on 16 vCPUs (Intel Xeon).", "Together these used 7.0 vCPU-hours."]}}